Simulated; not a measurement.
{"formula": "K3DyAs2S8", "space_group": "C2/c", "property": "surface energy and band edges", "of": {"face": "(1 1 -1)", "termination": "half a plane of K, with K at 0.10 Å and S at 1.00 Å beneath it as cut"}, "method": {"name": "r²SCAN+rVV10 on a slab, with HSE06 for the band edges that are marked so", "program": "our DFT code", "known_error": "In our tests on ten faces, ionisation energies were on average 0.4 eV off in HSE06 and 0.8 in r²SCAN, and up to 1.1 and 1.7 too low (MgO), and seven faces' affinities 0.3 and 0.4 eV off on average, and up to 0.9 and 1.2; the surface energy is untested."}, "notes": ["The cut leaves half of one plane on each side, and a face that ends in a whole plane can have very different values.", "The cut breaks 15.7 K–S (3.12 to 3.72 Å) bonds per nm², for the two new faces together.", "The band edges leave out the 4f levels of Dy, which may really lie in the gap and set the ionisation energy or the affinity.", "The slab is bare and stoichiometric. A learned potential (PET-OMat) chose its cut and starting positions, from which r²SCAN+rVV10 relaxed it, with its middle held. A reconstruction may have been missed.", "The remaining notes are on the crystal's structure and ground state.", "Dy is calculated as trivalent, with its 4f electrons held in the core, so their moment and levels are left out. Its PAW file is pslibrary's, regenerated with an added f projector that was set by agreement with VASP.", "The gap in r²SCAN+rVV10 is usually too narrow, but the 4f levels that are left out, above all Pr's and Tb's, can really lie inside a wide gap, and make the real one narrower still."], "values": {"surface_energy_J_per_m2": 0.28, "ionisation_energy_eV": 4.47, "electron_affinity_eV": 2.46, "ionisation_energy_hse06_eV": 4.87, "electron_affinity_hse06_eV": 2.1, "gap_at_face_eV": 2.01, "tensile_surface_stress_averaged_over_directions_N_per_m": 0.1, "outer_atoms_move_out_from_slab_middle_A": {"K": -0.21}}, "structure": {"cell": {"a": 10.313, "b": 18.511, "c": 8.742, "beta": 116.7}, "sites": [["K", "4a", 0, 0, 0], ["K", "4e", 0, 0.236, 0.25], ["K", "4e", 0, 0.4938, 0.25], ["Dy", "4e", 0, 0.7436, 0.25], ["As", "8f", 0.2193, 0.3778, 0.1012], ["S", "8f", 0.0129, 0.3559, 0.5219], ["S", "8f", 0.1793, 0.176, 0.6512], ["S", "8f", 0.2004, 0.1732, 0.064], ["S", "8f", 0.2464, 0.0085, 0.8741]], "relaxed_in": "r²SCAN+rVV10", "starting_structure": "a calculated one from the Materials Project", "slab": {"atoms": 168, "thickness_A": 22.0, "surface_cell": {"a": 10.6, "b": 19.69, "gamma": 102.9}}}, "ground_state": {"method": "r²SCAN+rVV10", "program": "our DFT code", "energy_above_hull_meV_per_atom": 0, "magnetic_order_without_4f_moments": "none"}, "notes_on_the_results": {"notes": ["Another cut of this face gives 0.28 J/m²."]}, "run_times": {"this_property": ["The learned potential PET-OMat, first guess at the structure, which DFT may not use (28 atoms): 15 s on 4 vCPUs (AMD EPYC).", "The learned potential PET-OMat, screening and relaxations of candidate slabs, 5 runs: from 2.0 min (at most 128 atoms, 1 face) to 14 min (at most 128 atoms, 14 faces) on 16 vCPUs, summing to 28 min.", "Our DFT code, r²SCAN+rVV10 relaxation in a fixed cell, 10 runs (cell with vacuum): from 34 s (56 atoms, 4 k-points, 6 steps) to 4.6 min (168 atoms, 2 k-points, 7 steps) on 16 vCPUs (AMD EPYC), summing to 19 min.", "Our DFT code, r²SCAN+rVV10 single point, 19 runs: from 9 s (28 atoms, 18 k-points) to 2.6 min (168 atoms, 4 k-points, cell with vacuum) on 16 vCPUs (AMD EPYC), summing to 13 min.", "Our DFT code, r²SCAN+rVV10 single point with band energies, 6 runs: from 11 s (28 atoms, 20 k-points, bands at 1 k-point) to 4.6 min (168 atoms, 4 k-points, bands at 10 k-points, cell with vacuum) on 16 vCPUs (AMD EPYC), summing to 14 min.", "Our DFT code, r²SCAN+rVV10 single point with band energies (28 atoms, 12 k-points, bands at 1 k-point): 20 s on 4 vCPUs (AMD EPYC).", "Our DFT code, HSE06 single point, 3 runs: from 2.3 min (28 atoms, 12 k-points) to 3.3 h (112 atoms, 2 k-points, cell with vacuum) on 32 vCPUs, summing to 3.8 h.", "Our DFT code, HSE06 single point, 2 runs (56 atoms, 4 k-points, cell with vacuum): 1.7 to 1.8 h each on 16 vCPUs (AMD EPYC).", "Our DFT code, HSE06 single point, out of memory (112 atoms, 2 k-points, cell with vacuum): 14 s on 16 vCPUs (AMD EPYC).", "Together these used 198 vCPU-hours.", "These runs were for 5 cuts of its faces together."]}}